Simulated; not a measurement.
{"formula": "Mg8InGa2", "space_group": "P-1", "property": "Bader charges", "method": {"name": "r²SCAN, with Bader's analysis of the density", "program": "our DFT code", "known_error": "In our tests on over 100 crystals, our DFT code's and VASP's mean charges of an element differed by 0.01 e in the median, and by about 0.3 e at most, in perchlorates, where our DFT code's match a calculation with all the electrons."}, "notes": ["Sites are numbered by element in the order of the structure's list, and are given only where an element's atoms differ by 0.05 e or more.", "A Bader charge is not an oxidation state: in a salt it's usually smaller, and in an alloy it also counts how the atoms share the space.", "Our own script averages the atoms' charges, and gives any maximum of the density on a bond between two like atoms of a non-metal or metalloid to those atoms.", "Electrons between the atoms, as in an electride, count as an atom's unless the density has a maximum there."], "values": {"mean_charges_e": {"Mg": 1.04, "In": -2.62, "Ga": -2.86}, "charges_of_unlike_sites_e": {"Mg1": 0.65, "Mg2": 1.26, "Mg3": 1.03, "Mg4": 1.22}, "mean_basin_volumes_Å3": {"Mg": 11.5, "In": 47.4, "Ga": 45.8}}, "structure": {"cell": {"a": 5.32, "b": 5.355, "c": 8.292, "alpha": 91.51, "beta": 96.95, "gamma": 99.25}, "sites": [["Mg", "2i", 0.0866, 0.1751, 0.366], ["Mg", "2i", 0.2706, 0.5401, 0.0907], ["Mg", "2i", 0.3632, 0.7205, 0.4512], ["Mg", "2i", 0.4445, 0.9117, 0.814], ["In", "1a", 0, 0, 0], ["Ga", "2i", 0.1924, 0.3749, 0.7201]], "relaxed_in": "r²SCAN", "starting_structure": "a calculated one from the Alexandria database"}, "ground_state": {"method": "r²SCAN", "program": "our DFT code", "energy_above_hull_meV_per_atom": 68, "magnetic_order": "none"}, "run_times": {"this_property": ["Our DFT code, r²SCAN single point with Bader charges (11 atoms, 405 k-points): 29 s on 16 vCPUs (Intel Xeon)."]}}